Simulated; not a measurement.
{"formula": "NiCoPdS4", "space_group": "Imma", "property": "plasma frequency and Fermi velocity", "method": {"name": "r²SCAN", "program": "The DFT code and BoltzTraP2 26.3.1", "known_error": "In our tests on 28 metals, its plasma frequencies missed the measured ones by 13% in the median and were mostly too high, most of all in the magnets Fe and FeSn, at 1.7 and 2.6 times the measured."}, "notes": ["BoltzTraP2 interpolated the bands from 171 irreducible k-points. The sums over the Fermi surface are at 300 K, without spin–orbit coupling. The plasma frequency is Drude's, unscreened. All electrons are taken to have one mean free path λ, which isn't calculated. Correlations that make electrons heavier are left out."], "structure": {"cell": {"a": 6.706, "b": 6.844, "c": 9.568}, "sites": [["Ni", "4a", 0, 0, 0], ["Co", "4c", 0.25, 0.25, 0.25], ["Pd", "4e", 0, 0.25, 0.628], ["S", "8h", 0, 0.0322, 0.2371], ["S", "8i", 0.2231, 0.25, 0.016]], "relaxed_in": "r²SCAN", "starting_structure": "a calculated one from the Alexandria database"}, "values": {"plasma_frequency_eV": 3.17, "rms_fermi_velocity_1e5_m_per_s": 4.07, "resistivity_times_mean_free_path_1e-16_ohm_m2": 20.5, "lowest_plasma_frequency_eV": 3.13, "highest_plasma_frequency_eV": 3.22, "resistivity_times_mean_free_path_along_best_axis_1e-16_ohm_m2": 19.8, "resistivity_times_mean_free_path_along_worst_axis_1e-16_ohm_m2": 20.9}, "ground_state": {"method": "r²SCAN", "program": "dft", "energy_above_hull_meV_per_atom": 33, "magnetic_order": "none"}, "notes_on_the_results": {"notes": ["The plasma frequency is 3.22 eV along a, 3.16 along b and 3.13 along c, with a root mean square of 3.17. On their own k-mesh, these sums have 0.37 states per eV and atom at the Fermi level.", "The resistivity times λ is 19.8 × 10⁻¹⁶ Ω m² along a, 20.8 along b and 20.9 along c, with a harmonic mean of 20.5."]}, "run_times": {"this_property": ["r²SCAN single point with band energies, 3 runs (14 atoms, 192 k-points): from 8 s (bands at 64 k-points) to 28 s (bands at 320 k-points) on 16 vCPUs (AMD EPYC), summing to 50 s.", "BoltzTraP2, band interpolation and Boltzmann transport, 2 runs (14 atoms): 2 s (5 bands, 64 irreducible k-points) and 3 s (6 bands, 171 irreducible k-points) on 4 vCPUs (AMD EPYC).", "Together these used 14 vCPU-minutes."]}}